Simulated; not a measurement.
{"formula": "TiMn2", "space_group": "P6_3/mmc", "property": "Raman spectrum", "method": {"name": "harmonic modes at Γ, from force constants by displacements in r²SCAN", "program": "The DFT code, with our own scripts for the modes and their symmetries", "known_error": "In our tests on 8 metals, half of 23 measured Raman lines were met within 2.1%, but three were 13 to 15% off."}, "notes": ["The lines' areas aren't calculated.", "The magnetic order has less symmetry than the atoms, and the modes are averaged over its domains, so any splitting that it causes is left out.", "Scattering by magnons is left out.", "The k-points can move a metal's low modes far: in our tests a denser mesh raised one by half in one metal, and made a large imaginary one real in another.", "The remaining notes are on the crystal's structure and ground state.", "r²SCAN can give a metal moments that are too large, or that the real one lacks, and can choose the wrong order."], "caution": "Some of these results are doubtful; see the notes after them.", "values": {"lines_allowed_by_symmetry": 7, "strongest_line_cm-1": null, "strongest_line_percent_of_area": null, "strongest_line_efficiency_1e-9_per_cm_per_sr": null, "total_efficiency_1e-9_per_cm_per_sr": null, "lines": [{"frequency_cm-1": 136, "symmetry": "E2g", "kinetic_energy_and_motion": "Mn 93%"}, {"frequency_cm-1": 179, "symmetry": "E1g", "kinetic_energy_and_motion": "Mn 98%"}, {"frequency_cm-1": 226, "symmetry": "E2g", "kinetic_energy_and_motion": "Ti 82%, Mn 18%"}, {"frequency_cm-1": 238, "symmetry": "E1g", "kinetic_energy_and_motion": "Ti 98%"}, {"frequency_cm-1": 254, "symmetry": "A1g", "kinetic_energy_and_motion": "Ti 100%"}, {"frequency_cm-1": 279, "symmetry": "E2g", "kinetic_energy_and_motion": "Mn 89%"}, {"frequency_cm-1": 362, "symmetry": "A1g", "kinetic_energy_and_motion": "Mn 100%"}], "optical_modes_by_where_symmetry_allows_them": {"Raman": "2A1g + 2E1g + 3E2g", "infrared": "2A2u + 3E1u", "neither Raman nor infrared": "A2g + 2B1g + B1u + 3B2u + 3E2u"}}, "structure": {"cell": {"a": 4.985, "c": 7.91}, "sites": [["Ti", "4f", "1/3", "2/3", 0.0695], ["Mn", "2a", 0, 0, 0], ["Mn", "6h", 0.8277, 0.6554, 0.25]], "relaxed_in": "r²SCAN", "starting_structure": "a calculated one from the Materials Project"}, "ground_state": {"method": "r²SCAN", "program": "dft", "energy_above_hull_meV_per_atom": 0, "magnetic_order": "antiferromagnetic"}, "notes_on_the_results": {"notes": ["In r²SCAN the crystal has no gap, so any laser would be in resonance.", "A separate calculation of its harmonic spectrum, by frozen waves, found no imaginary mode at its own wavevectors.", "The remaining notes are on the crystal's structure and ground state.", "In its magnetic order, a distortion strains the crystal by up to 1.7% and shifts atoms by up to 0.09 Å, which is averaged out in the structure that is given."]}, "run_times": {"this_property": ["r²SCAN finite-difference Γ-point phonons with their ground state (24 atoms, 280 k-points, spin-polarised): 2.5 h on 16 vCPUs (Intel Xeon)."]}}